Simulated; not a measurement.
{"formula": "CrAsTe4", "space_group": "P2/m", "property": "band gap", "method": {"name": "HSE06, without phonons or spin–orbit coupling", "program": "dft", "known_error": "In our tests HSE06 left no gap in two magnets that are measured to have one of about 1 eV or more."}, "notes": ["The calculation keeps the crystal's symmetry, so it could miss a gap that needs orbitals or charges to order, or atoms to pair.", "The remaining notes are on the crystal's structure and ground state.", "r²SCAN+rVV10 can give a metal moments that are too large, or that the real one lacks, and can choose the wrong order."], "structure": {"cell": {"a": 5.806, "b": 3.914, "c": 7.13, "beta": 94.77}, "sites": [["Cr", "1a", 0, 0, 0], ["As", "1f", 0, 0.5, 0.5], ["Te", "2m", 0.2663, 0, 0.3247], ["Te", "2n", 0.2638, 0.5, 0.8593]], "relaxed_in": "r²SCAN+rVV10", "starting_structure": "a calculated one from the Alexandria database"}, "values": {"band_gap_eV": 0.0}, "ground_state": {"method": "r²SCAN+rVV10", "program": "dft", "energy_above_hull_meV_per_atom": 53, "band_gap_eV": 0.0, "band_gap_with_spin_orbit_eV": 0.0, "magnetic_order": "antiferromagnetic"}, "run_times": {"this_property": ["HSE06 single point with band energies (12 atoms, 48 k-points, bands at 9 k-points, spin-polarised): 78 s on 16 vCPUs (AMD EPYC).", "HSE06 single point with band energies (12 atoms, 48 k-points, bands at 9 k-points, spin-polarised): 57 s on 32 vCPUs (AMD EPYC).", "PBEsol+U single point, 6 runs (12 atoms, 8 k-points, spin-polarised): 7 to 13 s each on 4 vCPUs (AMD EPYC), summing to 64 s.", "PBEsol+U search for the lowest filling of the orbitals (12 atoms, 8 k-points, spin-polarised, light settings): 8 s on 4 vCPUs (AMD EPYC).", "Together these used 56 vCPU-minutes."]}}